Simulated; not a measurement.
{"series": "HfO2 with 2n Y on cation sites and n anion vacancies, in a cell of 32 formula units, as a (001) film at -2% strain", "what_changes": "the number n", "about": "These values are gathered from the members' own records, and the series may have further members that aren't given here. A pair of members is compared in the methods that have both. The methods disagree on it if two put it in opposite orders, each by more than any stated margin, and it's otherwise too close to tell if one is within that margin. Signs are counted likewise. A percentage is null where the mean size is within the margin. Agreement between methods doesn't show that they're right.", "quantities": [{"quantity": "the monoclinic (P2₁/c) phase's energy over that of the polar phase in the film's named orientation, in meV per formula unit", "methods_and_checks": ["DFT, from structures that the learned potential PET-MAD proposed. Each semilocal functional has its own relaxations, and any other method is a single point on those of r²SCAN+rVV10. A film is a bulk cell, strained from its own composition's stress-free polar phase. This phase takes its lowest orientation on that plane in r²SCAN+rVV10, while the polar one that it's set against isn't turned. The other methods mostly keep that orientation, which needn't be their lowest. The nearest checks against measurements follow, for r²SCAN+rVV10. The tetragonal phase's energy over the monoclinic's at 0 K, against the heats of that change in hot HfO2 and ZrO2: 28% too high on 2 values (mark 30%); the change is 98% off. This missed our marks. Whether the dopants with which one lab found a high remanent polarisation (Y, La, Sr, Ba, Nd, Sm and Er) favour polar over monoclinic HfO2, at 6.25%, more than those with a low one (Al, Ga, In, Mg, Co and Ni): 42 of 42 pairs go the right way. This met our marks. The order within either group wasn't tested. Which way HfO2's phases move with more Y, Sr, Ba, Mg or Ce, against experiment: 5 of 6 go the right way. This met our marks. The wrong one is Mg's."], "members": [{"member": "n = 0 (Hf32O64)", "r²SCAN+rVV10": -36.4, "r²SCAN": -52.6, "PBEsol": -51.6, "LDA": -40.5, "HSE06": -56.7, "RPA@r²SCAN": -33.0}, {"member": "n = 1 (Hf30Y2O63)", "r²SCAN+rVV10": -22.3, "r²SCAN": -37.5, "PBEsol": -36.9, "LDA": -25.3, "HSE06": -42.2}, {"member": "n = 2 (Hf28Y4O62)", "r²SCAN": -19.3, "PBEsol": -16.7, "LDA": -3.3, "HSE06": -23.0}]}, {"quantity": "the tetragonal (P4₂/nmc) phase's energy over that of the polar phase in the film's named orientation, in meV per formula unit", "methods_and_checks": ["DFT, from structures that the learned potential PET-MAD proposed. Each semilocal functional has its own relaxations, and any other method is a single point on those of r²SCAN+rVV10. A film is a bulk cell, strained from its own composition's stress-free polar phase. This phase takes its lowest orientation on that plane in r²SCAN+rVV10, while the polar one that it's set against isn't turned. The other methods mostly keep that orientation, which needn't be their lowest. The nearest checks against measurements follow, for r²SCAN+rVV10. The tetragonal phase's energy over the monoclinic's at 0 K, against the heats of that change in hot HfO2 and ZrO2: 28% too high on 2 values (mark 30%); the change is 98% off. This missed our marks. Whether the dopants with which one lab found a high remanent polarisation (Y, La, Sr, Ba, Nd, Sm and Er) favour polar over monoclinic HfO2, at 6.25%, more than those with a low one (Al, Ga, In, Mg, Co and Ni): 42 of 42 pairs go the right way. This met our marks. The order within either group wasn't tested. Which way HfO2's phases move with more Y, Sr, Ba, Mg or Ce, against experiment: 5 of 6 go the right way. This met our marks. The wrong one is Mg's."], "members": [{"member": "n = 0 (Hf32O64)", "r²SCAN+rVV10": 74.9, "r²SCAN": 77.1, "PBEsol": 68.4, "LDA": 60.4, "HSE06": 61.9, "RPA@r²SCAN": 68.8}, {"member": "n = 1 (Hf30Y2O63)", "r²SCAN+rVV10": 33.8, "r²SCAN": 39.7, "PBEsol": 29.7, "LDA": 15.8, "HSE06": 27.7}, {"member": "n = 2 (Hf28Y4O62)", "note": "Its own record lists a doubt. The cell that is listed as tetragonal is so only on average. It has distorted with the cell's own period, and only 57% of the Hf and Zr that could have eight bonds keep them. An undistorted tetragonal phase would lie higher.", "r²SCAN": -7.2, "LDA": -27.9, "HSE06": -16.7}]}, {"quantity": "the best-oriented polar phase's energy over that of the polar phase in the film's named orientation, in meV per formula unit", "methods_and_checks": ["DFT, from structures that the learned potential PET-MAD proposed. Each semilocal functional has its own relaxations, and any other method is a single point on those of r²SCAN+rVV10. A film is a bulk cell, strained from its own composition's stress-free polar phase. This phase takes its lowest orientation on that plane in r²SCAN+rVV10, while the polar one that it's set against isn't turned. The other methods mostly keep that orientation, which needn't be their lowest. The nearest checks against measurements follow, for r²SCAN+rVV10. The tetragonal phase's energy over the monoclinic's at 0 K, against the heats of that change in hot HfO2 and ZrO2: 28% too high on 2 values (mark 30%); the change is 98% off. This missed our marks. Whether the dopants with which one lab found a high remanent polarisation (Y, La, Sr, Ba, Nd, Sm and Er) favour polar over monoclinic HfO2, at 6.25%, more than those with a low one (Al, Ga, In, Mg, Co and Ni): 42 of 42 pairs go the right way. This met our marks. The order within either group wasn't tested. Which way HfO2's phases move with more Y, Sr, Ba, Mg or Ce, against experiment: 5 of 6 go the right way. This met our marks. The wrong one is Mg's."], "members": [{"member": "n = 0 (Hf32O64)", "r²SCAN+rVV10": -24.0, "r²SCAN": -22.9, "PBEsol": -22.9, "LDA": -24.3, "HSE06": -34.7, "RPA@r²SCAN": -24.8}, {"member": "n = 1 (Hf30Y2O63)", "r²SCAN+rVV10": -24.8, "r²SCAN": -23.8, "PBEsol": -23.8, "LDA": -25.2, "HSE06": -33.8}, {"member": "n = 2 (Hf28Y4O62)", "r²SCAN+rVV10": -25.4, "r²SCAN": -24.4, "PBEsol": -23.8, "LDA": -24.9, "HSE06": -31.4}], "agreement": {"margin": 2.0, "all methods": {"on_each_member's_sign": {"agree": 3, "disagree": 0}, "on_each_pair's_order": {"agree": 0, "disagree": 0, "too_close_to_tell": 3}}, "r²SCAN against r²SCAN+rVV10": {"on_each_member's_sign": {"agree": 3, "disagree": 0}, "on_each_pair's_order": {"agree": 0, "disagree": 0, "too_close_to_tell": 3}, "mean_difference": 1.03, "mean_absolute_difference_as_percent_of_the_mean_size": 4.2, "mean_absolute_difference_in_changes_between_members_as_percent_of_their_mean_size": null}, "PBEsol against r²SCAN+rVV10": {"on_each_member's_sign": {"agree": 3, "disagree": 0}, "on_each_pair's_order": {"agree": 0, "disagree": 0, "too_close_to_tell": 3}, "mean_difference": 1.23, "mean_absolute_difference_as_percent_of_the_mean_size": 5.0, "mean_absolute_difference_in_changes_between_members_as_percent_of_their_mean_size": null}, "LDA against r²SCAN+rVV10": {"on_each_member's_sign": {"agree": 3, "disagree": 0}, "on_each_pair's_order": {"agree": 0, "disagree": 0, "too_close_to_tell": 3}, "mean_difference": -0.0667, "mean_absolute_difference_as_percent_of_the_mean_size": 1.6, "mean_absolute_difference_in_changes_between_members_as_percent_of_their_mean_size": null}, "HSE06 against r²SCAN+rVV10": {"on_each_member's_sign": {"agree": 3, "disagree": 0}, "on_each_pair's_order": {"agree": 0, "disagree": 0, "too_close_to_tell": 3}, "mean_difference": -8.57, "mean_absolute_difference_as_percent_of_the_mean_size": 34.6, "mean_absolute_difference_in_changes_between_members_as_percent_of_their_mean_size": null}}}, {"quantity": "the polar phase's gap, in eV", "methods_and_checks": ["DFT, from structures that the learned potential PET-MAD proposed. Each semilocal functional has its own relaxations, and any other method is a single point on those of r²SCAN+rVV10. A film is a bulk cell, strained from its own composition's stress-free polar phase. The gap counts a defect's level. The nearest checks against measurements follow. The HSE06 gap, against a film of Hf0.5Zr0.5O2: 6% too high on 1 value (mark 10%). This met our marks."], "members": [{"member": "n = 0 (Hf32O64)", "r²SCAN+rVV10": 4.96, "r²SCAN": 4.97, "PBEsol": 4.35, "LDA": 4.32, "HSE06": 6.13, "G₀W₀@r²SCAN": 6.52}, {"member": "n = 1 (Hf30Y2O63)", "r²SCAN+rVV10": 3.8, "r²SCAN": 3.9, "PBEsol": 3.4, "LDA": 3.35, "HSE06": 4.92}, {"member": "n = 2 (Hf28Y4O62)", "r²SCAN+rVV10": 4.36, "r²SCAN": 4.42, "PBEsol": 3.91, "LDA": 3.89, "HSE06": 5.52}], "agreement": {"margin": 0.03, "all methods": {"on_each_member's_sign": {"agree": 3, "disagree": 0}, "on_each_pair's_order": {"agree": 3, "disagree": 0}}, "r²SCAN against r²SCAN+rVV10": {"on_each_member's_sign": {"agree": 3, "disagree": 0}, "on_each_pair's_order": {"agree": 3, "disagree": 0}, "mean_difference": 0.0567, "mean_absolute_difference_as_percent_of_the_mean_size": 1.3, "mean_absolute_difference_in_changes_between_members_as_percent_of_their_mean_size": 7.8}, "PBEsol against r²SCAN+rVV10": {"on_each_member's_sign": {"agree": 3, "disagree": 0}, "on_each_pair's_order": {"agree": 3, "disagree": 0}, "mean_difference": -0.487, "mean_absolute_difference_as_percent_of_the_mean_size": 11.1, "mean_absolute_difference_in_changes_between_members_as_percent_of_their_mean_size": 18.1}, "LDA against r²SCAN+rVV10": {"on_each_member's_sign": {"agree": 3, "disagree": 0}, "on_each_pair's_order": {"agree": 3, "disagree": 0}, "mean_difference": -0.52, "mean_absolute_difference_as_percent_of_the_mean_size": 11.9, "mean_absolute_difference_in_changes_between_members_as_percent_of_their_mean_size": 16.4}, "HSE06 against r²SCAN+rVV10": {"on_each_member's_sign": {"agree": 3, "disagree": 0}, "on_each_pair's_order": {"agree": 3, "disagree": 0}, "mean_difference": 1.15, "mean_absolute_difference_as_percent_of_the_mean_size": 26.3, "mean_absolute_difference_in_changes_between_members_as_percent_of_their_mean_size": 4.3}}}, {"quantity": "the barrier to uniform reversal by the tetragonal structure, in meV per formula unit", "methods_and_checks": ["DFT, from structures that the learned potential PET-MAD proposed. Each semilocal functional has its own relaxations, and any other method is a single point on those of r²SCAN+rVV10. A film is a bulk cell, strained from its own composition's stress-free polar phase. A barrier is its top over the starting state, so it leaves out the larger climb from any lower structure on the way. Barriers have no measured values. The nearest checks against measurements follow, for r²SCAN+rVV10. The steepest slope of a uniform reversal's energy against its polarisation, on the route where it's least, against the coercive fields along c of (111) HfO2 films with Ce, Y or Zr: 7.7 times as large on 5 values (mark 50%). This missed our marks. Films switch by nuclei and moving walls."], "members": [{"member": "n = 0 (Hf32O64)", "r²SCAN+rVV10": 90.6, "r²SCAN": 90.0, "PBEsol": 83.0, "LDA": 80.6, "HSE06": 81.9, "RPA@r²SCAN": 85.4}, {"member": "n = 1 (Hf30Y2O63)", "r²SCAN+rVV10": 62.5, "r²SCAN": 62.6, "PBEsol": 56.7, "LDA": 54.5, "HSE06": 55.6}, {"member": "n = 2 (Hf28Y4O62)", "note": "Its own record lists a doubt. In LDA, the reversed state of the route by the tetragonal structure relaxed to a structure nearer to the tetragonal phase.", "r²SCAN+rVV10": 41.5, "r²SCAN": 44.2, "PBEsol": 37.7, "HSE06": 37.8}], "agreement": {"margin": 2.0, "all methods": {"on_each_member's_sign": {"agree": 3, "disagree": 0}, "on_each_pair's_order": {"agree": 3, "disagree": 0}}, "r²SCAN against r²SCAN+rVV10": {"on_each_member's_sign": {"agree": 3, "disagree": 0}, "on_each_pair's_order": {"agree": 3, "disagree": 0}, "mean_difference": 0.733, "mean_absolute_difference_as_percent_of_the_mean_size": 1.7, "mean_absolute_difference_in_changes_between_members_as_percent_of_their_mean_size": 6.7}, "PBEsol against r²SCAN+rVV10": {"on_each_member's_sign": {"agree": 3, "disagree": 0}, "on_each_pair's_order": {"agree": 3, "disagree": 0}, "mean_difference": -5.73, "mean_absolute_difference_as_percent_of_the_mean_size": 8.8, "mean_absolute_difference_in_changes_between_members_as_percent_of_their_mean_size": 7.7}, "HSE06 against r²SCAN+rVV10": {"on_each_member's_sign": {"agree": 3, "disagree": 0}, "on_each_pair's_order": {"agree": 3, "disagree": 0}, "mean_difference": -6.43, "mean_absolute_difference_as_percent_of_the_mean_size": 9.9, "mean_absolute_difference_in_changes_between_members_as_percent_of_their_mean_size": 10.2}, "LDA against r²SCAN+rVV10": {"on_each_member's_sign": {"agree": 2, "disagree": 0}, "on_each_pair's_order": {"agree": 1, "disagree": 0}, "mean_difference": -9.0, "mean_absolute_difference_as_percent_of_the_mean_size": 11.8, "mean_absolute_difference_in_changes_between_members_as_percent_of_their_mean_size": 7.1}}}, {"quantity": "the barrier to uniform reversal across the cation planes, in meV per formula unit", "methods_and_checks": ["DFT, from structures that the learned potential PET-MAD proposed. Each semilocal functional has its own relaxations, and any other method is a single point on those of r²SCAN+rVV10. A film is a bulk cell, strained from its own composition's stress-free polar phase. A barrier is its top over the starting state, so it leaves out the larger climb from any lower structure on the way. Barriers have no measured values. The nearest checks against measurements follow, for r²SCAN+rVV10. The steepest slope of a uniform reversal's energy against its polarisation, on the route where it's least, against the coercive fields along c of (111) HfO2 films with Ce, Y or Zr: 7.7 times as large on 5 values (mark 50%). This missed our marks. Films switch by nuclei and moving walls."], "members": [{"member": "n = 0 (Hf32O64)", "note": "Its own record lists a doubt. In LDA the band across the cation planes settled on another way than in r²SCAN+rVV10, so its top (142.1 meV per formula unit) isn't counted as this route's barrier.", "r²SCAN+rVV10": 164.6, "r²SCAN": 173.9, "PBEsol": 168.0, "HSE06": 188.9, "RPA@r²SCAN": 181.8}, {"member": "n = 1 (Hf30Y2O63)", "r²SCAN+rVV10": 145.3, "r²SCAN": 156.2, "PBEsol": 142.9, "LDA": 140.6, "HSE06": 164.6}, {"member": "n = 2 (Hf28Y4O62)", "r²SCAN+rVV10": 195.3, "r²SCAN": 200.7, "PBEsol": 187.3, "LDA": 192.5, "HSE06": 213.2}], "agreement": {"margin": 2.0, "all methods": {"on_each_member's_sign": {"agree": 3, "disagree": 0}, "on_each_pair's_order": {"agree": 3, "disagree": 0}}, "r²SCAN against r²SCAN+rVV10": {"on_each_member's_sign": {"agree": 3, "disagree": 0}, "on_each_pair's_order": {"agree": 3, "disagree": 0}, "mean_difference": 8.53, "mean_absolute_difference_as_percent_of_the_mean_size": 5.1, "mean_absolute_difference_in_changes_between_members_as_percent_of_their_mean_size": 11.0}, "PBEsol against r²SCAN+rVV10": {"on_each_member's_sign": {"agree": 3, "disagree": 0}, "on_each_pair's_order": {"agree": 3, "disagree": 0}, "mean_difference": -2.33, "mean_absolute_difference_as_percent_of_the_mean_size": 2.7, "mean_absolute_difference_in_changes_between_members_as_percent_of_their_mean_size": 22.8}, "HSE06 against r²SCAN+rVV10": {"on_each_member's_sign": {"agree": 3, "disagree": 0}, "on_each_pair's_order": {"agree": 3, "disagree": 0}, "mean_difference": 20.5, "mean_absolute_difference_as_percent_of_the_mean_size": 12.2, "mean_absolute_difference_in_changes_between_members_as_percent_of_their_mean_size": 12.8}, "LDA against r²SCAN+rVV10": {"on_each_member's_sign": {"agree": 2, "disagree": 0}, "on_each_pair's_order": {"agree": 1, "disagree": 0}, "mean_difference": -3.75, "mean_absolute_difference_as_percent_of_the_mean_size": 2.2, "mean_absolute_difference_in_changes_between_members_as_percent_of_their_mean_size": 3.8}}}, {"quantity": "the barrier on the lowest free path found, in meV per formula unit", "methods_and_checks": ["DFT, from structures that the learned potential PET-MAD proposed. Each semilocal functional has its own relaxations, and any other method is a single point on those of r²SCAN+rVV10. A film is a bulk cell, strained from its own composition's stress-free polar phase. A barrier is its top over the starting state, so it leaves out the larger climb from any lower structure on the way. On a free path the rows of atoms needn't reverse in step, so its barrier depends on the cell's size. The main method is r²SCAN+rVV10. The other methods have only the saddle that is highest in the main one. Barriers have no measured values. The nearest checks against measurements follow, for r²SCAN+rVV10. The steepest slope of a uniform reversal's energy against its polarisation, on the route where it's least, against the coercive fields along c of (111) HfO2 films with Ce, Y or Zr: 7.7 times as large on 5 values (mark 50%). This missed our marks. Films switch by nuclei and moving walls."], "members": [{"member": "n = 0 (Hf32O64)", "r²SCAN+rVV10": 33.2, "r²SCAN": 34.0, "PBEsol": 32.2, "LDA": 34.0, "HSE06": 36.1}, {"member": "n = 1 (Hf30Y2O63)", "note": "Its own record lists a doubt. In PET-MAD the free path passes through a structure 39 meV per formula unit below both polar states. The barrier that is given counts from the start, and the climb out of that structure is larger.", "r²SCAN+rVV10": 30.4, "r²SCAN": 29.6, "PBEsol": 28.1, "LDA": 31.4, "HSE06": 31.5}, {"member": "n = 2 (Hf28Y4O62)", "note": "Its own record lists a doubt. In LDA no saddle was found near the free path's top, so it has no value there.", "r²SCAN+rVV10": 38.4, "r²SCAN": 39.6, "PBEsol": 35.0, "HSE06": 35.4}], "agreement": {"margin": 2.0, "all methods": {"on_each_member's_sign": {"agree": 3, "disagree": 0}, "on_each_pair's_order": {"agree": 2, "disagree": 0, "too_close_to_tell": 1}}, "r²SCAN against r²SCAN+rVV10": {"on_each_member's_sign": {"agree": 3, "disagree": 0}, "on_each_pair's_order": {"agree": 3, "disagree": 0}, "mean_difference": 0.4, "mean_absolute_difference_as_percent_of_the_mean_size": 2.7, "mean_absolute_difference_in_changes_between_members_as_percent_of_their_mean_size": 25.0}, "PBEsol against r²SCAN+rVV10": {"on_each_member's_sign": {"agree": 3, "disagree": 0}, "on_each_pair's_order": {"agree": 3, "disagree": 0}, "mean_difference": -2.23, "mean_absolute_difference_as_percent_of_the_mean_size": 6.6, "mean_absolute_difference_in_changes_between_members_as_percent_of_their_mean_size": 30.0}, "HSE06 against r²SCAN+rVV10": {"on_each_member's_sign": {"agree": 3, "disagree": 0}, "on_each_pair's_order": {"agree": 2, "disagree": 0, "too_close_to_tell": 1}, "mean_difference": 0.333, "mean_absolute_difference_as_percent_of_the_mean_size": 6.9, "mean_absolute_difference_in_changes_between_members_as_percent_of_their_mean_size": 73.7}, "LDA against r²SCAN+rVV10": {"on_each_member's_sign": {"agree": 2, "disagree": 0}, "on_each_pair's_order": {"agree": 1, "disagree": 0}, "mean_difference": 0.9, "mean_absolute_difference_as_percent_of_the_mean_size": 2.8, "mean_absolute_difference_in_changes_between_members_as_percent_of_their_mean_size": 7.1}}}, {"quantity": "the polarisation that reverses by the tetragonal structure, in μC/cm²", "methods_and_checks": ["DFT, from structures that the learned potential PET-MAD proposed. Each semilocal functional has its own relaxations, and any other method is a single point on those of r²SCAN+rVV10. A film is a bulk cell, strained from its own composition's stress-free polar phase. The nearest checks against measurements follow, for r²SCAN+rVV10. The polarisation by the tetragonal route, against spontaneous ones inferred from Y-doped HfO2 films: 12% off on 3 values (mark 20%). This met our marks. That polarisation, against √3 times the remanent one of (111) HfO2 films with Ce, Y or Zr: 2.1 times as large on 5 values (mark 20%); the changes are 46% off; 2 of 2 go the right way. This missed our marks. A remanent value counts only the part of a film that is polar and switches."], "members": [{"member": "n = 0 (Hf32O64)", "r²SCAN+rVV10": 60.4, "r²SCAN": 58.7, "PBEsol": 60.4, "LDA": 62.2}, {"member": "n = 1 (Hf30Y2O63)", "r²SCAN+rVV10": 54.4, "r²SCAN": 53.2, "PBEsol": 54.7, "LDA": 56.2}, {"member": "n = 2 (Hf28Y4O62)", "note": "Its own record lists a doubt. In LDA, the reversed state of the route by the tetragonal structure relaxed to a structure nearer to the tetragonal phase.", "r²SCAN+rVV10": 40.8, "r²SCAN": 40.6, "PBEsol": 41.2}], "agreement": {"margin": 0.3, "all methods": {"on_each_member's_sign": {"agree": 3, "disagree": 0}, "on_each_pair's_order": {"agree": 3, "disagree": 0}}, "r²SCAN against r²SCAN+rVV10": {"on_each_member's_sign": {"agree": 3, "disagree": 0}, "on_each_pair's_order": {"agree": 3, "disagree": 0}, "mean_difference": -1.03, "mean_absolute_difference_as_percent_of_the_mean_size": 2.0, "mean_absolute_difference_in_changes_between_members_as_percent_of_their_mean_size": 7.7}, "PBEsol against r²SCAN+rVV10": {"on_each_member's_sign": {"agree": 3, "disagree": 0}, "on_each_pair's_order": {"agree": 3, "disagree": 0}, "mean_difference": 0.233, "mean_absolute_difference_as_percent_of_the_mean_size": 0.4, "mean_absolute_difference_in_changes_between_members_as_percent_of_their_mean_size": 2.0}, "LDA against r²SCAN+rVV10": {"on_each_member's_sign": {"agree": 2, "disagree": 0}, "on_each_pair's_order": {"agree": 1, "disagree": 0}, "mean_difference": 1.8, "mean_absolute_difference_as_percent_of_the_mean_size": 3.1, "mean_absolute_difference_in_changes_between_members_as_percent_of_their_mean_size": 0.0}}}, {"quantity": "the polarisation that reverses across the cation planes, in μC/cm²", "methods_and_checks": ["DFT, from structures that the learned potential PET-MAD proposed. Each semilocal functional has its own relaxations, and any other method is a single point on those of r²SCAN+rVV10. A film is a bulk cell, strained from its own composition's stress-free polar phase. The nearest checks against measurements follow, for r²SCAN+rVV10. The polarisation by the tetragonal route, against spontaneous ones inferred from Y-doped HfO2 films: 12% off on 3 values (mark 20%). This met our marks. That polarisation, against √3 times the remanent one of (111) HfO2 films with Ce, Y or Zr: 2.1 times as large on 5 values (mark 20%); the changes are 46% off; 2 of 2 go the right way. This missed our marks. A remanent value counts only the part of a film that is polar and switches."], "members": [{"member": "n = 0 (Hf32O64)", "r²SCAN+rVV10": 66.7, "r²SCAN": 67.8, "PBEsol": 66.7, "LDA": 67.1}, {"member": "n = 1 (Hf30Y2O63)", "r²SCAN+rVV10": 66.7, "r²SCAN": 67.5, "PBEsol": 66.7, "LDA": 67.3}, {"member": "n = 2 (Hf28Y4O62)", "r²SCAN+rVV10": 71.3, "r²SCAN": 71.3, "PBEsol": 71.2, "LDA": 73.9}], "agreement": {"margin": 0.3, "all methods": {"on_each_member's_sign": {"agree": 3, "disagree": 0}, "on_each_pair's_order": {"agree": 2, "disagree": 0, "too_close_to_tell": 1}}, "r²SCAN against r²SCAN+rVV10": {"on_each_member's_sign": {"agree": 3, "disagree": 0}, "on_each_pair's_order": {"agree": 2, "disagree": 0, "too_close_to_tell": 1}, "mean_difference": 0.633, "mean_absolute_difference_as_percent_of_the_mean_size": 0.9, "mean_absolute_difference_in_changes_between_members_as_percent_of_their_mean_size": 23.9}, "PBEsol against r²SCAN+rVV10": {"on_each_member's_sign": {"agree": 3, "disagree": 0}, "on_each_pair's_order": {"agree": 2, "disagree": 0, "too_close_to_tell": 1}, "mean_difference": -0.0333, "mean_absolute_difference_as_percent_of_the_mean_size": 0.0, "mean_absolute_difference_in_changes_between_members_as_percent_of_their_mean_size": 2.2}, "LDA against r²SCAN+rVV10": {"on_each_member's_sign": {"agree": 3, "disagree": 0}, "on_each_pair's_order": {"agree": 2, "disagree": 0, "too_close_to_tell": 1}, "mean_difference": 1.2, "mean_absolute_difference_as_percent_of_the_mean_size": 1.8, "mean_absolute_difference_in_changes_between_members_as_percent_of_their_mean_size": 47.8}}}]}